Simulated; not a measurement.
{"formula": "CsCdRhF6", "space_group": "Imma", "property": "spin–orbit splittings at the band edges", "method": {"name": "r²SCAN with spin–orbit coupling", "program": "dft", "known_error": "In our tests on 11 semiconductors with no atom heavier than tellurium, r²SCAN's split-off energies were typically 5% under the measured ones (in Carrier and Wei, arXiv:cond-mat/0403409), while its gaps are usually too narrow, and its spin splittings have had only one test against measurement (Sakano et al., arXiv:1205.3005)."}, "notes": ["The bands, and so the gap, were made self-consistent with spin–orbit coupling, with no atom moved.", "The crystal has an inversion, which with time reversal keeps every level twofold, so no band's spins are split.", "The remaining notes are on the crystal's structure and ground state.", "In our tests on compounds of Rh, Ir, Pd, Pt or Au with oxygen or a halogen, the gap in r²SCAN was typically 30 to 50% narrower than HSE06's, which may itself be too wide."], "structure": {"cell": {"a": 7.562, "b": 7.743, "c": 10.823}, "sites": [["Cs", "4e", 0, 0.25, 0.6179], ["Cd", "4a", 0, 0, 0], ["Rh", "4c", 0.25, 0.25, 0.25], ["F", "4e", 0, 0.25, 0.3066], ["F", "4e", 0, 0.25, 0.9075], ["F", "16j", 0.2248, 0.0664, 0.1248]], "relaxed_in": "r²SCAN", "starting_structure": "a calculated one from the Alexandria database"}, "values": {"r²SCAN_gap_without_the_coupling_eV": 1.54, "r²SCAN_gap_with_the_coupling_eV": 1.49, "valence_top_at": "Γ", "conduction_bottom_at": "Γ", "valence_spin_splitting_meV": 0, "valence_spin_splitting_coefficient_α_eV_Å": 0, "conduction_spin_splitting_meV": 0, "conduction_spin_splitting_coefficient_α_eV_Å": 0}, "ground_state": {"method": "r²SCAN", "program": "dft", "energy_above_hull_meV_per_atom": 1, "magnetic_order": "none"}, "notes_on_the_results": {"notes": ["Without the coupling, the valence edge at Γ has three levels within 137 meV. With it, the second pair of levels there lies 183 meV lower than the first, and the third 190 meV lower. The closest fit to one threefold level has a split-off energy of 155 meV, with the reverse of the coupling's sign in p orbitals. That doesn't count as a value, since the fit misses one of the levels by 34 meV.", "Without the coupling, the conduction edge isn't a threefold level that lies clear of the other bands, so it gets no split-off energy."]}, "run_times": {"this_property": ["r²SCAN+SOC single point with band energies (18 atoms, 3×3×3 k-mesh, with a search for the band edges over many further k-points): 21 s on 16 vCPUs (Intel Xeon)."]}}